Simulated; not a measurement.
{"formula": "Tb3ReO7", "space_group": "Amm2", "property": "relaxed structure and formation energy", "method": {"name": "r²SCAN", "program": "our DFT code", "known_error": "On compounds of trivalent lanthanides with 4f in the core in our tests, it missed measured volumes by 1.5% and five formation enthalpies by 0.1 eV per atom on average. Its competing phases and elements may have used any of our builds. Put on one zero, their energies agreed within 0.13 meV per atom in nine of ten, but about one magnetic run in fifty ended in another state."}, "notes": ["The hull is built from a list of measured and predicted phases of these elements, in the same method. Most of those were relaxed by a learned potential and then loosely by DFT, which in a few left the potential's cell as it was.", "A label such as Tb1 counts that element's sites, in the structure's order.", "Tb is calculated as trivalent, with its 4f electrons held in the core, so their moment and levels are left out. Its PAW file is pslibrary's, regenerated with an added f projector that was set by agreement with VASP.", "Its gap is called direct or indirect in the zone of the magnetic cell, which is twice as large as the crystal's primitive cell and folds its bands.", "The calculation leaves out spin–orbit coupling, which is strong on Re, and can change or remove the moments, and with them the order and any gap.", "r²SCAN can choose the wrong magnetic order, or give one to a crystal that really has none."], "caution": "Some of these results are doubtful; see the notes after them.", "values": {"formation_energy_eV_per_atom": -3.211, "energy_above_hull_meV_per_atom": 32, "band_gap_eV": 0.46, "gap_is_direct": false, "least_direct_gap_eV": 0.52, "density_g_per_cm3": 8.94, "volume_Å3_per_atom": 13.08, "magnetic_order_without_4f_moments": "antiferromagnetic", "kind_of_order_is_decided_in_this_method": true, "net_moment_without_4f_moments_μB_per_formula_unit": 0.0, "dimensions_of_bonding": 3, "is_polar": true, "nearest_neighbours_Å": {"Re–O": 1.89, "Tb–O": 2.22}, "neighbours": {"Tb1": "9 O (6 at 2.33 to 2.36 and 3 at 3.18 to 3.21 Å) [3 more O at 3.84 to 3.94 Å]", "Tb2 and Tb3": "7 O at 2.22 to 2.48 Å [distorted TbO₇ pentagonal bipyramid; more O from 3.29 Å]", "Re": "6 O at 1.89 to 2.00 Å [ReO₆ octahedron, angles 81 to 97°]", "O1 and O2": "2 Re at 1.98 to 1.99 Å (134 to 140° apart) and 2 Tb at 2.48 Å", "O3 and O4": "4 Tb at 2.22 to 2.36 Å", "O5": "1 Re at 2.00 Å and 3 Tb (2 at 2.34 and 1 at 2.37 Å)", "O6": "1 Re at 1.89 Å and 3 Tb (1 at 2.32, 1 at 2.37 and 1 at 3.18 Å)"}, "shortest_distances_of_other_pairs_Å": {"Tb–Re": 3.35, "Tb–Tb": 3.55, "Re–Re": 3.67}, "lowest_mixture_of_other_formulas": [{"formula": "Tb5Re2O12", "space_group": "C2/m", "share_of_atoms": 0.576, "formation_energy_eV_per_atom": -3.189, "structure_is_from": "the Materials Project"}, {"formula": "Tb6ReO12", "space_group": "R-3", "share_of_atoms": 0.288, "formation_energy_eV_per_atom": -3.466, "structure_is_by_analogy": true}, {"formula": "Tb2ReO6", "space_group": "P2/c", "share_of_atoms": 0.136, "formation_energy_eV_per_atom": -2.995, "structure_is_by_analogy": true}], "energy_above_that_mixture_meV_per_atom": 32}, "measured": ["The calculation began from the structure of COD 1533774 (Hinatsu et al., Journal of Alloys and Compounds 374, 79, 2004).", "Measured on Tb3ReO7 (Cmcm): volume 13.04 Å³/atom (diffraction)."], "structure": {"cell": {"a": 7.385, "b": 10.467, "c": 7.446}, "sites": [["Tb", "4c", 0.247, 0, 0], ["Tb", "4d", 0, 0.222, 0.3356], ["Tb", "4e", 0.5, 0.2264, 0.749], ["Re", "4c", 0.2517, 0, 0.5435], ["O", "2a", 0, 0, 0.4537], ["O", "2b", 0.5, 0, 0.6489], ["O", "4d", 0, 0.1349, 0.0639], ["O", "4e", 0.5, 0.1323, 0.0239], ["O", "8f", 0.2119, 0.1259, 0.7421], ["O", "8f", 0.2925, 0.135, 0.3796]], "relaxed_in": "r²SCAN", "before_relaxation": {"source": "a measured one from the Crystallography Open Database", "space_group": "Cmcm", "cell": {"a": 10.51, "b": 7.364, "c": 7.414}, "sites": [["Tb", "4a", 0, 0, 0], ["Tb", "8g", 0.2287, 0.2913, 0.25], ["Re", "4b", 0, 0.5, 0], ["O", "4c", 0, 0.436, 0.25], ["O", "8g", 0.121, 0.019, 0.25], ["O", "16h", 0.142, 0.304, 0.542]]}}, "notes_on_the_results": {"notes": ["DFT reaches this structure both by itself and after a learned potential has taken the relaxation's first steps. No distortion of lower symmetry was looked for, except any that an order of spins or orbitals brings, so the crystal may be unstable against one.", "The crystal's relaxation began in space group Cmcm with 22 atoms in the primitive cell, and didn't keep that symmetry.", "Through its 9 O, Tb1 shares faces with 3 Tb and 1 Re, edges with 7 Tb and 1 Re, and a corner with 1 Re. Through its 7 O, Tb2 shares edges with 6 Tb and 2 Re, and corners with 3 Tb and 2 Re. Through its 7 O, Tb3 shares faces with 2 Tb, edges with 4 Tb and 2 Re, and corners with 3 Tb and 2 Re. Through its 6 O, Re shares a face with 1 Tb, edges with 5 Tb, and corners with 5 Tb and 2 Re (Re–O–Re 134 to 140°).", "The formation energy is relative to hcp Tb (with weak ferromagnetic 5d moments in r²SCAN; another order or stacking of that metal may lie slightly lower), hcp Re and O₂ molecules.", "Another structure of this formula, one from the Materials Project in space group Amm2 too but with its atoms arranged differently, lies 11 meV per atom above the crystal.", "Formation energies here have false steps from one lanthanide to the next. In our tests against measurement, and relative to La₂O₃, the sesquioxides in plain r²SCAN are bound too weakly by 0.4 eV for each Pr, 0.25 for Nd and 0.1 for Sm, and too strongly for Tb to Tm. The steps are smaller in alloys. The energy above the hull mostly cancels these steps. These calculations overstate the lanthanides' contraction. In our r²SCAN tests against measured cells, insulators' volumes were typically 2% too large with Pr or Nd and 1 to 2% too small with Dy to Tm, against 0.5% too large with Y, La or Lu. Tb's filled 4f level can really lie above the anions' bands, and narrow the gap greatly. Tb₂O₃'s measured optical gap is 3.8 eV (quoted by Gillen et al., arXiv:1208.0503), while in our test HSE06 gave 5.1 with Tb's 4f shell frozen.", "The pattern of the opposed spins is in doubt, since the order that was lowest in rougher runs seems to lack a change of structure by which the ground state gained.", "Against the structure on which the magnetic orders were first compared, the lowest one's relaxation strains the crystal by up to 2.5% and shifts atoms by up to 0.34 Å.", "A further run with spin–orbit coupling gave no result, since in it the electrons did not reach self-consistency.", "Without a U, the gap in r²SCAN of a compound with moments on an open d shell can be several times too narrow."]}, "run_times": {"relaxation_and_ground_state": ["The learned potential PET-OMat, first guess at the structure, which DFT may not use (22 atoms): 8 s on 4 vCPUs (Intel Xeon).", "Our DFT code, r²SCAN single point, 3 runs (22 atoms): from 16 s (5×5×5 k-mesh, light settings) to 21 s (36 k-points, spin-polarised) on 4 vCPUs (AMD EPYC), summing to 56 s.", "Our DFT code, r²SCAN single point, 31 runs (spin-polarised): from 9 s (22 atoms, 5×5×5 k-mesh, light settings) to 8.9 min (44 atoms, 432 k-points) on 16 vCPUs, summing to 35 min.", "Our DFT code, r²SCAN relaxation, 9 runs (spin-polarised): from 15 s (22 atoms, 60 k-points, 5 steps) to 3.4 min (44 atoms, 75 k-points, 7 steps) on 16 vCPUs, summing to 13 min.", "Our DFT code, r²SCAN single point with band energies, 2 runs (44 atoms, 64 k-points, spin-polarised): 2.3 min (bands at 30 k-points) and 3.2 min (bands at 95 k-points) on 16 vCPUs (AMD EPYC)."]}}